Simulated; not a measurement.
{"property": "binding energies and charge levels of a defect pair", "host": "bixbyite Y₂O₃", "formula": "Y2O3", "space_group": "Ia-3", "defect": "Al on a site of Y next to Al on a site of Y", "symbol": "Al_Y–Al_Y", "method": "The defects' values and the gaps are calculated by DFT, and not measured. The main ones are the hybrid HSE06's, with PBE0's and r²SCAN's beside them where those were obtained. The program is the DFT code, a plane-wave PAW code, at 420 eV, with one mean-value k-point in each supercell. In every functional the cell is held at r²SCAN's lattice, and the host's sites and the distances between them are r²SCAN's. At each charge r²SCAN relaxed many starts in the small cell (sites, bonds made or broken, spins and random moves), and the best of those in the main cell. HSE06 then relaxed the best few at the charges that might be stable, with further starts where a carrier might settle on one atom. PBE0, whose gap is wider, relaxed HSE06's lowest states again. Charged cells have Kumagai and Oba's correction (Phys. Rev. B 89, 195205), by our own code, with the static permittivity. Band edges are the perfect crystal's in the same functional, a hybrid's from a coarse mesh plus r²SCAN's change to a fine one, and they aren't shifted to the measured gap. As a check of the size, r²SCAN's lowest structures were relaxed again in the large cell. There is no spin–orbit coupling, dispersion term or vibrational energy. Each run's spin is collinear and fixed. Open shells with no net spin were tried only on dangling bonds in a covalent crystal, or where some moments had turned over by themselves. Holes on separate anions were mostly tried only with parallel spins, so their net spin is undecided.", "known_error": "Against 60 measured levels of pairs, most of them in Si and none a deep one in an oxide, this method's HSE06 missed by 0.09 eV on average and by at most 0.42, so close levels or spins may be in the wrong order, and 14 of the 60 came out metastable or at or beyond a band's edge. Against 18 measured binding energies HSE06 missed by 0.21 eV on average and by at most 0.74, nearly always binding too strongly. Other functionals' values weren't checked against measurements. Levels in wide-gap oxides and nitrides are probably less sure, since they move with the share of exact exchange. The large cell moved about 95% of r²SCAN's levels and bindings by 0.09 eV or less, though it tends to move a layered host's further. Searching 61 defects again, with three times the random moves, found a lower state in HSE06 for 5 of them, by 0.2 to 0.5 eV, and at 7 of 183 stable charges.", "definitions": "The two parts are nearest neighbours of their kinds of site, and an interstitial lies beside its partner or on an atom beside it. A binding energy is the separate parts' energy less the pair's, so it's positive where they attract. At a fixed charge the parts share it in the cheapest way that their counted states allow, which may leave a hole (h⁺) or an electron (e⁻) to the crystal. At a given Fermi level each has its own stable charge, and electrons come and go at that level. A neutral defect is the lowest of its neutral state and its charged ones with their carriers given to the crystal, at the band's edge or self-trapped. Each charge has the lowest sites, shape and spin that were found for it, so a level may join states on unlike sites. Levels are thermodynamic. Stable charges, structures and unlabelled values are HSE06's. A level at or just beyond an edge is of a localised state, and may lie inside the real gap, above all where HSE06's is too narrow. Another functional's values are for the same charges, from its own valence band, and may lie outside its own gap. They're left out where no such state was obtained in it, or its lowest isn't counted. A state isn't counted if a carrier has over 30% of its weight spread on the far half of the atoms, so shallow, hydrogen-like levels are missing, and such a donor or acceptor shows as charged across the gap. Nor is one in which the host breaks down at an extreme charge, by joining its anions with more holes than the parts bring or by further atoms leaving their sites, though most that have a milder charge's shape do count, as do most pairs with v_O at +2. Such states weren't searched in full. A state's energy is its cell's less the perfect cell's, with its electrons exchanged at the valence band's top and no reservoir for its atoms. Its nearest atoms are in Å from its middle. An atom's moment is the spin in its share of the cell, which can be a neighbour's dangling bond's. A small v is a vacancy.", "notes_with_values_in_HSE06_unless_they_name_another_method": ["Some of these results are doubtful; see the notes after them."], "band_gap_eV": {"HSE06": 5.66, "PBE0": 6.38, "r2SCAN": 4.68}, "binding_energies": {"at_fixed_charge": [{"reaction": "Al_Y(+1) + Al_Y(+1) → Al_Y–Al_Y(+2)", "doubt": "Undecided, since in HSE06 it would move by +0.9 eV with the rearranged states that aren't counted.", "binding_eV": {"HSE06": 0.68, "PBE0": 0.67, "r2SCAN": 0.62, "r2SCAN_in_the_large_cell": 0.62}}, {"reaction": "Al_Y(0) + Al_Y(+1) → Al_Y–Al_Y(+1)", "binding_eV": {"HSE06": 0.76, "PBE0": 0.76, "r2SCAN": 0.73, "r2SCAN_in_the_large_cell": 0.75}}, {"reaction": "Al_Y(0) + Al_Y(0) → Al_Y–Al_Y(0)", "binding_eV": {"HSE06": 0.41, "PBE0": 0.41, "r2SCAN": 0.42, "r2SCAN_in_the_large_cell": 0.44}}, {"reaction": "Al_Y(-1) + Al_Y(0) → Al_Y–Al_Y(-1)", "binding_eV": {"HSE06": 0.53, "PBE0": 0.53, "r2SCAN": 0.49, "r2SCAN_in_the_large_cell": 0.49}}], "by_fermi_level_in_HSE06": [{"fermi_level": "the host's own trapped hole's", "reaction": "Al_Y(+2) + Al_Y(+2) + 2 e⁻ → Al_Y–Al_Y(+2)", "doubt": "Undecided, since in HSE06 it would move by +0.9 eV with the rearranged states that aren't counted.", "binding_eV": {"HSE06": -0.31}}, {"fermi_level": "mid-gap", "reaction": "Al_Y(0) + Al_Y(0) → Al_Y–Al_Y(0)", "binding_eV": {"HSE06": 0.41}}, {"fermi_level": "the conduction band's bottom", "reaction": "Al_Y(-1) + Al_Y(-1) → Al_Y–Al_Y(-1) + e⁻", "binding_eV": {"HSE06": 0.18}}], "between_neutral_defects_in_HSE06": {"binding_eV": {"HSE06": 0.41}, "with_their_carriers_in_the_crystal": []}, "further_apart_in_r2SCAN": {"charge": 0, "about": "Some pairings beyond nearest neighbours, on the nearest pair's kinds of site, each relaxed once at its spin, with no search. A negative energy means that it's bound more strongly.", "pairings": [{"sites_apart_Å": 5.31, "energy_above_the_nearest_pair_eV": {"r2SCAN": 0.48}}, {"sites_apart_Å": 5.35, "energy_above_the_nearest_pair_eV": {"r2SCAN": 0.29}}, {"sites_apart_Å": 5.35, "energy_above_the_nearest_pair_eV": {"r2SCAN": 0.43}}]}}, "stable_charges_in_HSE06": [2, 1, 0, -1], "charge_transition_levels": [{"transition": "(+2/+1)", "above_valence_band_eV": {"HSE06": 0.79, "PBE0": 1.16, "r2SCAN": 0.11, "r2SCAN_in_the_large_cell": 0.09}, "below_conduction_band_in_HSE06_eV": 4.87}, {"transition": "(+1/0)", "above_valence_band_eV": {"HSE06": 1.21, "PBE0": 1.6, "r2SCAN": 0.55, "r2SCAN_in_the_large_cell": 0.54}, "below_conduction_band_in_HSE06_eV": 4.45}, {"transition": "(0/-1)", "above_valence_band_eV": {"HSE06": 5.19, "PBE0": 5.58, "r2SCAN": 4.44, "r2SCAN_in_the_large_cell": 4.47}, "below_conduction_band_in_HSE06_eV": 0.46}], "parts_alone": {"Al_Y": {"stable_charges_in_HSE06": [2, 1, 0, -1], "charge_transition_levels": [{"transition": "(+2/+1)", "above_valence_band_eV": {"HSE06": 0.62, "PBE0": 1.0, "r2SCAN": -0.03, "r2SCAN_in_the_large_cell": -0.04}, "below_conduction_band_in_HSE06_eV": 5.04}, {"transition": "(+1/0)", "above_valence_band_eV": {"HSE06": 0.87, "PBE0": 1.25, "r2SCAN": 0.23, "r2SCAN_in_the_large_cell": 0.23}, "below_conduction_band_in_HSE06_eV": 4.79}, {"transition": "(0/-1)", "above_valence_band_eV": {"HSE06": 5.31, "PBE0": 5.7, "r2SCAN": 4.52, "r2SCAN_in_the_large_cell": 4.51}, "below_conduction_band_in_HSE06_eV": 0.35}]}}, "states": [{"method": "HSE06", "charge": 2, "stable_for_fermi_levels_eV": [0.0, 0.79], "net_spin_μB": 2, "structure": "One Al lies 0.42 Å from a 6-fold site of Y, with 4 O at 1.80 to 1.84 Å. One Al lies 0.48 Å from a 6-fold site of Y, with 5 O at 1.83 to 2.02 Å. Those two atoms are 4.33 Å apart. Its largest moments, in μB, are 0.61 on O, 0.58 on O, 0.40 on O and 0.38 on O.", "energy_eV": {"HSE06": 6630.498}, "of_which_Kumagai_Oba_correction_eV": 0.033, "nearest_atoms": ["Al 1.55 0.06 -1.51", "Al -1.55 -0.06 1.51", "O 2.74 0.99 -2.50", "O -2.67 -1.26 2.32", "O 0.81 1.35 -0.45", "O 2.59 -0.90 -0.34", "O 0.59 -1.13 -2.53", "O -0.49 -1.19 0.46", "O -2.03 1.35 2.66", "O -2.35 0.90 0.09", "O 0.00 -0.78 2.59", "O -0.05 1.66 -2.60", "Y -3.45 0.05 4.02"], "next_state_found": {"method": "HSE06", "higher_by_eV": {"HSE06": 0.05}, "net_spin_μB": 2, "structure": "One Al lies 0.36 Å from a 6-fold site of Y, with 4 O at 1.81 to 1.86 Å. One Al lies 0.39 Å from a 6-fold site of Y, with 5 O at 1.85 to 1.97 Å. Those two atoms are 4.19 Å apart. Its largest moments, in μB, are 0.84 on O, 0.80 on O, 0.12 on O and 0.10 on O."}}, {"method": "HSE06", "charge": 1, "stable_for_fermi_levels_eV": [0.79, 1.21], "net_spin_μB": 1, "structure": "One Al lies 0.34 Å from a 6-fold site of Y, with 4 O at 1.82 to 1.88 Å. One Al lies 0.38 Å from a 6-fold site of Y, with 5 O at 1.85 to 1.97 Å. Those two atoms are 4.18 Å apart. Its largest moments, in μB, are 0.83 on O and 0.10 on O.", "energy_eV": {"HSE06": 6631.287}, "of_which_Kumagai_Oba_correction_eV": -0.096, "nearest_atoms": ["Al 1.46 -1.49 -0.14", "Al -1.46 1.49 0.14", "O 0.70 -0.42 1.12", "O 2.65 -2.46 0.83", "O -2.19 2.33 -1.34", "O 2.56 -0.46 -1.23", "O 0.51 -2.47 -1.43", "O -0.02 2.53 0.82", "O -2.35 -0.07 0.81", "O -2.64 2.51 1.32", "O -0.48 0.53 -1.28", "O -0.27 -3.14 1.27"], "next_state_found": {"method": "HSE06", "higher_by_eV": {"HSE06": 0.08}, "net_spin_μB": 1, "structure": "One Al lies 0.41 Å from a 6-fold site of Y, with 4 O at 1.81 to 1.84 Å. One Al lies 0.42 Å from a 6-fold site of Y, with 5 O at 1.84 to 2.04 Å. Those two atoms are 4.22 Å apart. Its largest moments, in μB, are 0.62 on O and 0.36 on O."}}, {"method": "HSE06", "charge": 0, "stable_for_fermi_levels_eV": [1.21, 5.19], "net_spin_μB": 0, "structure": "One Al lies 0.34 Å from a 6-fold site of Y, with 4 O at 1.82 to 1.89 Å. One Al lies 0.40 Å from a 6-fold site of Y, with 5 O at 1.85 to 2.05 Å. Those two atoms are 4.09 Å apart.", "energy_eV": {"HSE06": 6632.498}, "of_which_Kumagai_Oba_correction_eV": 0, "nearest_atoms": ["Al 1.45 0.17 -1.43", "Al -1.45 -0.17 1.43", "O 0.80 1.43 -0.29", "O 2.65 1.04 -2.50", "O -2.67 -1.27 2.27", "O 2.55 -0.86 -0.35", "O -0.58 -1.31 0.24", "O 0.55 -1.04 -2.58", "O -2.38 0.89 0.03", "O -2.03 1.33 2.61", "O 0.02 -0.79 2.72", "O -0.28 1.77 -2.87"], "next_state_found": {"method": "HSE06", "higher_by_eV": {"HSE06": 0.26}, "net_spin_μB": 0, "structure": "One Al lies on a 6-fold site of Y, with 4 O at 1.79 to 1.91 Å. One Al lies 0.30 Å from a 6-fold site of Y, with 5 O at 1.86 to 2.03 Å. Those two atoms are 4.18 Å apart."}}, {"method": "HSE06", "charge": -1, "stable_for_fermi_levels_eV": [5.19, 5.66], "net_spin_μB": 1, "structure": "One Al lies 0.50 Å from a 6-fold site of Y, with 4 O at 1.82 to 1.86 Å. One Al lies 0.34 Å from a 6-fold site of Y, with 4 O at 1.81 to 1.89 Å. Those two atoms are 4.12 Å apart. No atom near it has a moment of 0.1 μB.", "energy_eV": {"HSE06": 6637.692}, "of_which_Kumagai_Oba_correction_eV": 0.304, "nearest_atoms": ["Al -1.55 -0.15 1.35", "Al 1.55 0.15 -1.35", "O 0.88 1.42 -0.24", "O -0.50 -1.28 0.38", "O -2.59 -1.31 2.31", "O 2.74 1.02 -2.44", "O 2.63 -0.87 -0.27", "O -2.36 0.88 0.03", "O -1.86 1.20 2.59", "O 0.63 -1.05 -2.48", "O 0.32 -1.08 3.03", "O -0.20 1.77 -2.83"], "next_state_found": {"method": "HSE06", "higher_by_eV": {"HSE06": 0.1}, "net_spin_μB": 1, "structure": "One Al lies 0.34 Å from a 6-fold site of Y, with 4 O at 1.82 to 1.89 Å. One Al lies 0.42 Å from a 6-fold site of Y, with 5 O at 1.85 to 2.05 Å. Those two atoms are 4.10 Å apart. No atom near it has a moment of 0.1 μB."}}], "search": {"charges_tried": [-4, -3, -2, -1, 0, 1, 2], "r2SCAN_relaxations_in_the_small_cell": 409, "r2SCAN_relaxations_in_the_main_cell": 61, "HSE06_relaxations": 38}, "host_crystal": {"lattice": "relaxed in r²SCAN", "primitive_cell_Å": ["5.3046 5.3046 5.3046", "5.3046 -5.3046 -5.3046", "-5.3046 5.3046 -5.3046"], "atoms_Å": ["Y 0.0000 0.0000 0.0000", "Y 0.0000 5.3046 0.0000", "Y 0.0000 0.0000 -5.3046", "Y 5.3046 0.0000 0.0000", "Y -2.3069 5.3046 -2.6523", "Y 7.6115 0.0000 -2.6523", "Y 2.3069 0.0000 -2.6523", "Y 2.9977 5.3046 -2.6523", "Y 2.6523 2.9977 0.0000", "Y 2.6523 2.3069 -5.3046", "Y 7.9569 2.3069 0.0000", "Y -2.6523 2.9977 -5.3046", "Y 0.0000 2.6523 -7.6115", "Y 5.3046 2.6523 2.3069", "Y 5.3046 2.6523 -2.9977", "Y 0.0000 2.6523 -2.3069", "O 1.0434 1.4936 -3.9266", "O 4.2612 3.8110 -1.3780", "O -1.0434 3.8110 -3.9266", "O 6.3480 1.4936 -1.3780", "O 1.0434 9.1156 -1.3780", "O 4.2612 -3.8110 -3.9266", "O -1.0434 6.7981 -1.3780", "O 6.3480 -1.4936 -3.9266", "O 1.3780 6.3480 -3.8110", "O 3.9266 -1.0434 -1.4936", "O 1.3780 4.2612 -1.4936", "O 3.9266 1.0434 -3.8110", "O 3.9266 6.3480 3.8110", "O 1.3780 -1.0434 -9.1156", "O 3.9266 4.2612 1.4936", "O 1.3780 1.0434 -6.7981", "O 1.4936 6.6826 1.0434", "O 3.8110 -1.3780 -6.3480", "O 3.8110 6.6826 -1.0434", "O 1.4936 -1.3780 -4.2612", "O 3.8110 3.9266 -4.2612", "O 1.4936 1.3780 -1.0434", "O 1.4936 3.9266 -6.3480", "O 3.8110 1.3780 1.0434"], "static_permittivity_in_r2SCAN_xx_yy_zz": [12.8, 12.8, 12.8], "supercells": {"small": {"atoms": 80, "nearest_image_Å": 10.6}, "main": {"atoms": 160, "nearest_image_Å": 15, "matrix": [[-1, 1, 0], [0, -1, 1], [1, 2, 1]], "k_point": [-0.02, -0.23, -0.25]}, "large": {"atoms": 320, "nearest_image_Å": 18.4}}}, "notes_on_the_results": {"notes_with_values_in_HSE06_unless_they_name_another_method": ["As the cell gives it, Al_Y–Al_Y would also take the charge -3 within 0.3 eV of the conduction band. That isn't counted, as those electrons may be the host's own, and so may those of any level as near to that band.", "Al_Y–Al_Y(+2) has a state in which atoms of the host have joined or left their sites to take the further holes, which isn't counted. It would lie under the less positive charges for a Fermi level below 1.47 eV. The state that is given lies 0.94 eV above it.", "As the cell gives it, Al_Y would also take the charge -2 within 0.3 eV of the conduction band. That isn't counted, as those electrons may be the host's own, and so may those of any level as near to that band.", "In HSE06 the host traps a hole by itself, 0.13 eV from the band's edge, so a further one that a defect holds no more than 0.05 eV deeper isn't counted."]}, "run_times": ["search of many r²SCAN relaxations, four at a time, in the small cell, 8 runs (80 atoms): 1,032 to 3,394 s each on 16 vCPUs (AMD EPYC).", "r²SCAN relaxation, in the main cell, 66 runs: 56 to 589 s each on 8 vCPUs (AMD EPYC, Intel Xeon).", "HSE06 band edges, in the primitive cell (40 atoms): 18 s on 32 vCPUs (AMD EPYC).", "r²SCAN band edges, in the primitive cell, 2 runs (40 atoms): 7 to 10 s each on 32 vCPUs (AMD EPYC).", "HSE06 relaxation, in the main cell, 39 runs: 6 to 35 s each on one H100.", "r²SCAN relaxation, in the large cell, 6 runs: 5 to 15 s each on one H100.", "PBE0 relaxation, in the main cell, 6 runs: 6 to 11 s each on one H100.", "PBE0 band edges, in the primitive cell (40 atoms): 13 s on 32 vCPUs (AMD EPYC)."]}